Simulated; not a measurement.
{"formula": "In2BiSb", "space_group": "I-42d", "property": "surface energy and work function", "of": {"face": "(1 0 1)", "terminations": ["half a plane of Bi, with In at 0.74 Å beneath it as cut", "half a plane of Bi, with In at 0.79 Å beneath it as cut"]}, "method": {"name": "r²SCAN+rVV10 on a slab", "program": "dft", "known_error": "In our r²SCAN tests, work functions were 0.2 eV too low on average and up to 0.7 (37 faces of 16 crystals), and five elements' mean surface energies within 21% of measurement; compounds' are untested."}, "notes": ["The surface stress is rough: in our test on one face of a metal, it went from 0.8 to 1.9 N/m with the mesh and the thickness.", "The cut leaves half of one plane on each side, and a face that ends in a whole plane can have very different values.", "The cut breaks 6.1 In–Bi (2.90 Å) and 2.0 In–Sb (2.83 Å) bonds per nm², for the two new faces together.", "The slab's two sides differ, so its energy and stress are their means, and any pair of numbers is in the order of the terminations.", "The slab is bare and stoichiometric. A learned potential (PET-OMat) chose its cut and starting positions, from which r²SCAN+rVV10 relaxed it, with its middle held. A reconstruction may have been missed, and no other thickness was tried.", "The values leave out spin–orbit coupling."], "caution": "Some of these results are doubtful; see the notes after them.", "values": {"mean_surface_energy_J_per_m2": 0.58, "work_function_eV": null, "mean_tensile_surface_stress_averaged_over_directions_N_per_m": 0.9, "outer_atoms_move_out_from_slab_middle_A": [{"Bi": -0.18}, {"Bi": -0.2}]}, "structure": {"cell": {"a": 6.619, "c": 13.223}, "sites": [["In", "8d", 0.2589, 0.25, 0.125], ["Bi", "4a", 0, 0, 0], ["Sb", "4b", 0, 0, 0.5]], "relaxed_in": "r²SCAN+rVV10", "starting_structure": "a calculated one from the Alexandria database", "slab": {"atoms": 48, "thickness_A": 17.8, "surface_cell": {"a": 6.62, "b": 14.79, "gamma": 90.0}}}, "ground_state": {"method": "r²SCAN+rVV10", "program": "dft", "energy_above_hull_meV_per_atom": 2, "magnetic_order": "none"}, "notes_on_the_results": {"notes": ["The crystal has next to no gap, but the slab has one of 0.53 eV, and its Fermi level is taken at the middle of that. So its levels are unreliable, and aren't given as values.", "Relaxing forms new Bi–Sb bonds of 3.04 Å.", "It moves In atoms by up to 1.8 Å, so the values are of a face that has rearranged, and may no longer end as it was cut.", "Another cut of this face gives 0.67 J/m², as the mean of its two sides.", "Another cut of this face gives 0.69 J/m², as the mean of its two sides.", "The remaining notes are on the crystal's structure and ground state.", "The ground state's bands, in r²SCAN+rVV10, touch or overlap only slightly, and that functional can close a real gap."]}, "run_times": {"this_property": ["The learned potential PET-OMat, first guess at the structure, which DFT may not use (8 atoms): 7 s on 4 vCPUs (AMD EPYC).", "The learned potential PET-OMat, screening and relaxations of candidate slabs, 3 runs (at most 112 atoms): from 49 s (1 face) to 7.0 min (13 faces) on 16 vCPUs, summing to 8.8 min.", "r²SCAN+rVV10 relaxation in a fixed cell (24 atoms, 25 k-points, cell with vacuum, 5 steps): 6 s on one H100 GPU.", "r²SCAN+rVV10 relaxation in a fixed cell (16 atoms, 36 k-points, cell with vacuum, 5 steps): 88 s on 4 vCPUs (Intel Xeon 6975P-C).", "r²SCAN+rVV10 single point, 5 runs: from 38 s (8 atoms, 686 k-points) to 2.9 min (24 atoms, 49 k-points, cell with vacuum) on 4 vCPUs, summing to 10 min.", "r²SCAN+rVV10 single point with band energies (24 atoms, 49 k-points, bands at 20 k-points, cell with vacuum): 6 s on one H100 GPU.", "r²SCAN+rVV10 single point with band energies, 2 runs (cell with vacuum): 66 s (16 atoms, 81 k-points, bands at 16 k-points) and 7.3 min (48 atoms, 36 k-points, bands at 17 k-points) on 16 vCPUs (Intel Xeon).", "r²SCAN+rVV10 relaxation in a fixed cell, 3 runs (cell with vacuum): from 85 s (24 atoms, 30 k-points, 7 steps) to 3.7 min (48 atoms, 15 k-points, 7 steps) on 16 vCPUs, summing to 8.1 min.", "r²SCAN+rVV10 single point, 5 runs: from 54 s (24 atoms, 63 k-points, cell with vacuum) to 5.0 min (48 atoms, 35 k-points, cell with vacuum) on 16 vCPUs, summing to 14 min.", "Together these used 11 vCPU-hours and 12 s of an H100.", "These runs were for 5 cuts of its faces together."]}}